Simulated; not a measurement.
{"formula": "Nd2GeB2O8", "space_group": "Pbcn", "property": "band gap", "method": {"name": "HSE06, without phonons or spin–orbit coupling", "program": "our DFT code"}, "notes": ["Real 4f levels can lie within the gap, and absorb light below it.", "The remaining notes are on the crystal's structure and ground state.", "Nd is calculated as trivalent, with its 4f electrons held in the core, so their moment and levels are left out. Its PAW file is pslibrary's, regenerated with an added f projector that was set by agreement with VASP."], "structure": {"cell": {"a": 13.746, "b": 4.487, "c": 9.499}, "sites": [["Nd", "8d", 0.1405, 0.0431, 0.0263], ["Ge", "4c", 0, 0.5756, 0.25], ["B", "8d", 0.2002, 0.4663, 0.2956], ["O", "8d", 0.0046, 0.2063, 0.8994], ["O", "8d", 0.1061, 0.3499, 0.2335], ["O", "8d", 0.1923, 0.461, 0.4461], ["O", "8d", 0.2194, 0.2275, 0.7396]], "relaxed_in": "r²SCAN", "starting_structure": "a measured one from the Crystallography Open Database"}, "values": {"band_gap_eV": 6.56, "gap_type": "direct", "valence_top_at": "Γ", "conduction_bottom_at": "Γ", "least_direct_gap_eV": 6.56}, "ground_state": {"method": "r²SCAN", "program": "our DFT code", "energy_above_hull_meV_per_atom": 0, "band_gap_eV": 5.42, "magnetic_order_without_4f_moments": "none"}, "notes_on_the_results": {"on_the_method": {"known_error": "In our tests on 19 crystals other than halides to which it gave over 6 eV, HSE06 missed the measured gap, mostly an edge of absorption, by 0.65 eV on average, and was usually too narrow."}}, "run_times": {"this_property": ["Our DFT code, HSE06 single point with band energies (52 atoms, 12 k-points, bands at 4 k-points): 4.9 min on 32 vCPUs (AMD EPYC)."]}}